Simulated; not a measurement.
{"formula": "Cs2NaCrI6", "space_group": "P-3m1", "property": "band gap", "method": {"name": "HSE06, without phonons or spin–orbit coupling, but for the values that name the coupling", "program": "dft", "known_error": "In our tests on 44 magnetic insulators of 3d metals, HSE06 missed the measured gap, mostly an edge of absorption, by 0.7 eV on average, and was usually too wide."}, "notes": ["Whether the gap is direct is judged in the zone of the magnetic cell, which is twice as large as the crystal's primitive cell and folds its bands.", "That is with the moments along c, and is only an estimate, since a magnet's band edges may be other states in the two methods.", "The remaining notes are on the crystal's structure and ground state.", "r²SCAN+U+rVV10 can choose the wrong magnetic order, or give one to a crystal that really has none."], "structure": {"cell": {"a": 8.075, "c": 7.194}, "sites": [["Cs", "2d", "1/3", "2/3", 0.2658], ["Na", "1a", 0, 0, 0], ["Cr", "1b", 0, 0, 0.5], ["I", "6i", 0.1642, 0.8358, 0.7183]], "relaxed_in": "r²SCAN+U+rVV10 (U = 1 eV on Cr)", "starting_structure": "a calculated one, made by putting other elements into a structure from the Materials Project or the Crystallography Open Database and relaxing it with the learned potential PET-OMat"}, "values": {"band_gap_eV": 1.95, "gap_type": "indirect", "least_direct_gap_eV": 2.07, "band_gap_with_spin_orbit_eV": 1.87, "sizes_of_the_largest_moments_within_atomic_spheres_μB": {"Cr": 3.23}}, "ground_state": {"method": "r²SCAN+U+rVV10", "program": "dft", "energy_above_hull_meV_per_atom": 16, "band_gap_eV": 1.25, "band_gap_with_spin_orbit_eV": 1.17, "magnetic_order": "antiferromagnetic"}, "notes_on_the_results": {"notes": ["The gap with spin–orbit coupling is HSE06's, less the 0.08 eV that the coupling takes from the gap in r²SCAN+U+rVV10 on this structure."]}, "run_times": {"this_property": ["HSE06 single point with band energies (20 atoms, 12 k-points, bands at 5 k-points, spin-polarised): 1.9 min on 32 vCPUs (Intel Xeon)."]}}